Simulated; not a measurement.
{"formula": "C10H9NO3S", "space_group": "P-1", "property": "electric field gradients and quadrupole couplings", "method": {"name": "r²SCAN+rVV10", "program": "dft", "known_error": "In our tests on 74 crystals, 83 quadrupole couplings of various elements lay typically 10% from the measured ones, and within 25% four times in five, though small ones can be far off."}, "notes": ["The gradients are for atoms at rest. Vzz is the tensor's principal value of largest size. A coupling is the size of eQVzz/h, for the isotope's tabulated quadrupole moment Q (Stone, IAEA, INDC(NDS)-0833, 2021). A site's number counts its element's sites in the structure's order.", "Our tests had no ²H, and no ¹⁴N in a molecule. Where water or a CH₃, NH₃ or NH₄ group turns, a measured coupling is an average, and can be far smaller.", "The remaining notes are on the crystal's structure and ground state.", "In a crystal of molecules, the gap in r²SCAN+rVV10 was typically 35 to 45% narrower than by G₀W₀ in our tests."], "caution": "Some of these results are doubtful; see the notes after them.", "structure": {"cell": {"a": 6.839, "b": 7.857, "c": 10.145, "alpha": 104.25, "beta": 93.79, "gamma": 112.57}, "sites": [["C", "2i", 0.0897, 0.2825, 0.1349], ["C", "2i", 0.1893, 0.7694, 0.4074], ["C", "2i", 0.2096, 0.4668, 0.3877], ["C", "2i", 0.211, 0.9541, 0.4706], ["C", "2i", 0.2406, 0.6574, 0.4784], ["C", "2i", 0.2897, 0.3003, 0.0767], ["C", "2i", 0.2833, 0.0251, 0.6131], ["C", "2i", 0.3138, 0.7292, 0.62], ["C", "2i", 0.3322, 0.9136, 0.6864], ["C", "2i", 0.3731, 0.1713, 0.0654], ["H", "2i", 0.0364, 0.7259, 0.942], ["H", "2i", 0.027, 0.1548, 0.1707], ["H", "2i", 0.1761, 0.0421, 0.4138], ["H", "2i", 0.3015, 0.1694, 0.6673], ["H", "2i", 0.2989, 0.0439, 0.0992], ["H", "2i", 0.3651, 0.4282, 0.0438], ["H", "2i", 0.3552, 0.6433, 0.676], ["H", "2i", 0.3885, 0.9739, 0.7969], ["H", "2i", 0.5194, 0.1916, 0.0234], ["O", "2i", 0.1315, 0.409, 0.8074], ["O", "2i", 0.2344, 0.724, 0.1435], ["O", "2i", 0.2436, 0.341, 0.4208], ["N", "2i", 0.1308, 0.4498, 0.2532], ["S", "2i", 0.0939, 0.6409, 0.2321]], "relaxed_in": "r²SCAN+rVV10", "starting_structure": "a measured one from the Crystallography Open Database"}, "values": {"sites": {"C1": {"Vzz_1e21_V_per_m2": 3.77, "asymmetry": 0.24}, "C2": {"Vzz_1e21_V_per_m2": -2.31, "asymmetry": 0.05}, "C3": {"Vzz_1e21_V_per_m2": 3.14, "asymmetry": 0.84}, "C4": {"Vzz_1e21_V_per_m2": 3.23, "asymmetry": 0.33}, "C5": {"Vzz_1e21_V_per_m2": 2.12, "asymmetry": 0.53}, "C6": {"Vzz_1e21_V_per_m2": 2.89, "asymmetry": 0.72}, "C7": {"Vzz_1e21_V_per_m2": 3.4, "asymmetry": 0.08}, "C8": {"Vzz_1e21_V_per_m2": 3.42, "asymmetry": 0.2}, "C9": {"Vzz_1e21_V_per_m2": 3.36, "asymmetry": 0.04}, "C10": {"Vzz_1e21_V_per_m2": 2.91, "asymmetry": 0.36}, "H1": {"Vzz_1e21_V_per_m2": 2.58, "asymmetry": 0.08, "isotope": "2H", "quadrupole_coupling_size_MHz": 0.178, "highest_NQR_line_MHz": 0.137}, "H2": {"Vzz_1e21_V_per_m2": 2.69, "asymmetry": 0.07, "isotope": "2H", "quadrupole_coupling_size_MHz": 0.186, "highest_NQR_line_MHz": 0.143}, "H3": {"Vzz_1e21_V_per_m2": 2.76, "asymmetry": 0.06, "isotope": "2H", "quadrupole_coupling_size_MHz": 0.191, "highest_NQR_line_MHz": 0.146}, "H4": {"Vzz_1e21_V_per_m2": 2.8, "asymmetry": 0.04, "isotope": "2H", "quadrupole_coupling_size_MHz": 0.194, "highest_NQR_line_MHz": 0.147}, "H5": {"Vzz_1e21_V_per_m2": 2.83, "asymmetry": 0.05, "isotope": "2H", "quadrupole_coupling_size_MHz": 0.196, "highest_NQR_line_MHz": 0.149}, "H6": {"Vzz_1e21_V_per_m2": 2.86, "asymmetry": 0.07, "isotope": "2H", "quadrupole_coupling_size_MHz": 0.197, "highest_NQR_line_MHz": 0.151}, "H7": {"Vzz_1e21_V_per_m2": 2.81, "asymmetry": 0.05, "isotope": "2H", "quadrupole_coupling_size_MHz": 0.194, "highest_NQR_line_MHz": 0.148}, "H8": {"Vzz_1e21_V_per_m2": 2.89, "asymmetry": 0.05, "isotope": "2H", "quadrupole_coupling_size_MHz": 0.2, "highest_NQR_line_MHz": 0.152}, "H9": {"Vzz_1e21_V_per_m2": 2.87, "asymmetry": 0.04, "isotope": "2H", "quadrupole_coupling_size_MHz": 0.198, "highest_NQR_line_MHz": 0.151}, "O1": {"Vzz_1e21_V_per_m2": 11.8, "asymmetry": 0.18, "isotope": "17O", "quadrupole_coupling_size_MHz": 7.31, "highest_NQR_line_MHz": 2.18}, "O2": {"Vzz_1e21_V_per_m2": 12.0, "asymmetry": 0.16, "isotope": "17O", "quadrupole_coupling_size_MHz": 7.44, "highest_NQR_line_MHz": 2.22}, "O3": {"Vzz_1e21_V_per_m2": -14.9, "asymmetry": 0.07, "isotope": "17O", "quadrupole_coupling_size_MHz": 9.22, "highest_NQR_line_MHz": 2.76}, "N": {"Vzz_1e21_V_per_m2": -9.5, "asymmetry": 0.18, "Vzz_axis": "at 89° to its shortest bond (to C)", "isotope": "14N", "quadrupole_coupling_size_MHz": 4.69, "highest_NQR_line_MHz": 3.73}, "S": {"Vzz_1e21_V_per_m2": 5.61, "asymmetry": 0.24, "isotope": "33S", "quadrupole_coupling_size_MHz": 9.42, "highest_NQR_line_MHz": 4.75}}}, "ground_state": {"method": "r²SCAN+rVV10", "program": "dft", "energy_above_hull_meV_per_atom": 278, "magnetic_order": "none"}, "notes_on_the_results": {"notes": ["By Löwdin's projections, N's p orbital along the axis of Vzz holds 1.64 electrons, and the two across it 1.21 each on average. These counts move charge from anions to cations, so they compare only between sites with like neighbours, and to about 0.03 electron. In our tests such counts followed large changes of a gradient, but not always those of about 10%.", "Where the asymmetry is near 1, Vzz's sign and axis say little.", "The remaining notes are on the crystal's structure and ground state.", "Its volume ends 8% smaller than in the measured structure from which it began. The calculation leaves out thermal and zero-point expansion."]}, "run_times": {"this_property": ["r²SCAN+rVV10 single point with electric field gradients (48 atoms, 96 k-points): 24 s on 16 vCPUs (AMD EPYC).", "r²SCAN+rVV10 single point (48 atoms, 96 k-points): 29 s on 16 vCPUs (AMD EPYC).", "Together these used 14 vCPU-minutes."]}}